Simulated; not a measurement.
{"formula": "Cs3NaPb4", "space_group": "Cmcm", "property": "large polarons", "method": {"name": "r²SCAN, by Fröhlich's model and Feynman's solution of it, from the band masses, the Born charges and the vibrations at Γ", "program": "dft", "known_error": "In our tests on six simple semiconductors and halides, the electrons' coupling lay within 20% of the value that follows from measurements in five (listed by Devreese, arXiv:cond-mat/0004497) and was half of it in CuCl (whose measured phonon we took from memory), and holes, edges of d or f bands and compounds of Pb, Bi or Po weren't tested."}, "notes": ["Spin–orbit coupling is left out. Where an edge is made of the levels of Pb, other than s levels, it can change that carrier's mass severalfold, and the other values change with the mass.", "Masses are in electron masses, at the polar phonons' energy from each band edge, and α is the Fröhlich coupling. The model leaves out short-range forces, which can trap a carrier whatever its α.", "Here k is in the reciprocal vectors of the cell that is given."], "caution": "Some of these results are doubtful; see the notes after them.", "structure": {"cell": {"a": 7.416, "b": 17.507, "c": 11.175}, "sites": [["Cs", "4c", 0, 0.2373, 0.25], ["Cs", "8f", 0, 0.3885, 0.5548], ["Na", "4a", 0, 0, 0], ["Pb", "8f", 0, 0.1715, 0.6137], ["Pb", "8g", 0.2179, 0.9528, 0.25]], "relaxed_in": "r²SCAN", "starting_structure": "a measured one from the Crystallography Open Database"}, "values": {"electron_frohlich_coupling": null, "electron_polaron_binding_meV": null, "electron_polaron_mass_m_e": null, "hole_frohlich_coupling": null, "hole_polaron_binding_meV": null, "hole_polaron_mass_m_e": null, "mean_longitudinal_polar_phonon_meV": null}, "ground_state": {"method": "r²SCAN", "program": "dft", "energy_above_hull_meV_per_atom": 0, "magnetic_order": "none"}, "notes_on_the_results": {"notes": ["A polar vibration is so soft that the coupling depends on small errors in the forces. The lowest polar one lies at 22 cm⁻¹, and its kinetic energy is 72% Pb and 24% Cs. Adding (2.5 meV)² to the square of each vibration's energy changes the coupling by more than our limit of 8%.", "ε∞ is 9.27 and ε₀ is 14.1, and 1/ε∞ − 1/ε₀, as a mean over directions, is 0.0378. The longitudinal polar modes that screen most lie between 5 and 12 meV. Of all this, only ε∞ counts as a value.", "Electrons, at the zone-boundary point k = (0, 1, 0): the conductivity mass is 0.42, and α uses ⟨√m⟩² = 0.44. Summed over the polar modes, α is 1.07, and with a mean phonon of 7 meV the length √(ħ/2mω) is 34.3 Å. The polaron is bound by 8.1 meV, and its mass is 0.52. None of these numbers for the electrons counts as a value, since they rest on that soft vibration.", "Holes, at a point near k = (0.47, 0, 0): the conductivity mass is 0.52, and α uses ⟨√m⟩² = 0.94. Summed over the polar modes, α is 1.72, and with a mean phonon of 8 meV the length √(ħ/2mω) is 23.1 Å. The polaron is bound by 13.3 meV, and its mass is 0.94. With the band's anisotropy, the coupling is taken to add to the polaron's mass as α = 2.87 would in a round band. By direction and band, the masses run from about 0.19 to 8.5 or more, so one mass stands for them only roughly. None of these numbers for the holes counts as a value, since they rest on that soft vibration.", "With so narrow a calculated gap, ε∞ and a light band's mass can be far off, and the polarons' values with them.", "The remaining notes are on the crystal's structure and ground state.", "Spin–orbit coupling narrows the gap in r²SCAN little, if at all. In our tests on such compounds of Pb, Bi or Po, that gap was typically 20 to 30% narrower than HSE06's, which may itself be too wide."]}, "run_times": {"this_property": ["r²SCAN DFPT Γ-point phonons, permittivity and Born charges with their ground state (16 atoms, 45 k-points, 360-point k-mesh for the density and further k-points of its own for the field's response): 5.0 min on 16 vCPUs (AMD EPYC).", "r²SCAN single point with band energies, 2 runs (16 atoms, 45 k-points): 37 s (bands at 56 k-points) and 37 s (bands at 99 k-points) on 16 vCPUs (Intel Xeon).", "r²SCAN single point with band energies (16 atoms, 45 k-points, bands at 1 k-point): 25 s on 4 vCPUs (Intel Xeon).", "Together these used 1.7 vCPU-hours."]}}